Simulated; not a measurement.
{"material": "Pca2₁ ZrO₂(110) on Im-3m Fe(110)", "what": "A dielectric film's permittivity, and the inverse capacitance of its ideal interface, calculated in r²SCAN+rVV10", "check_against_measurements": "The interface capacitance from this method failed its check against measurements, so it is only an ideal, abrupt interface's and shouldn't be taken for a real device's. On six measured capacitors it did worse than guessing, being about 60 m²/F too low for two of amorphous Al₂O₃, for which sapphire stood in, and from 7 too low to 9 too high for the others. The permittivities were far better than guessing, but also missed the bars that were set beforehand: the static one through a few crystals with soft modes, and the electronic one narrowly.", "cell": {"method": "Both lattices are from r²SCAN+rVV10 in VASP, and the electrode is strained to fit the film. This is the pair's smallest fit, whose faces needn't be those that would grow. The learned potential PET-MAD, with D3's dispersion, relaxed 32 placings and chose the endings and how the two lie. The potential has no spin, so it held the electrode rigid, with stand-ins for any Fe or Co. r²SCAN+rVV10 in our DFT code then relaxed the stack to 0.01 eV/Å, within any symmetry that it nearly had, and with the electrode's last 3 Å held where that potential left it. In DFT the electrode started as a ferromagnet. It wasn't searched for unstable modes, and nothing tests whether the two would react.", "film": {"bulk_lattice_lengths_A": [5.272, 5.064, 5.085], "atoms": 72, "thickness_between_outer_atoms_A": 20.6, "plane_at_the_interface_before_relaxing": "2 Zr and 3 O"}, "electrode": {"bulk_lattice_lengths_A": [2.855, 2.855, 2.855], "atoms": 30, "thickness_between_outer_atoms_A": 8.0, "plane_at_the_interface_before_relaxing": "6 Fe", "strain_in_the_plane": "+4.5% and +2.8%"}, "shortest_distance_across": "1.95 Å, from the electrode's Fe to the film's O"}, "definitions": "The permittivity is along the film's normal. For a film of thickness t, 1/C per area is t/(ε ε₀) plus this one interface's inverse capacitance, and a capacitor's other interface adds its own. t counts from where the film would begin if all its atoms had the density of its middle, and each Å by which that plane is moved into the film adds 11.29/ε m²/F. A negative value only means that the film acts thinner than t. The added oxide thickness is the same quantity in Å of SiO₂. The electrode's imperfect screening is included. A small part of that, the Fermi level's rise within its bands, was worked out from its levels outside the program. Here t counts from 1.08 Å above the electrode's highest atom. Our DFT code's own output counts t from the input's dielectric_boundary, midway between the two sides, and lacks that small part, so it prints another value.", "with_relaxed_ions": {"method": "r²SCAN+rVV10, on 5×4 k-points with 0.15 eV of Gaussian smearing. A charged sheet over the film draws in 3×10¹² electrons per cm², and the values come from a straight line through the potential's change in the film. The ions relax in its field, at 0 K, with the film free along its normal and in shear but clamped in its plane. Constant forces cancel those that the first relaxation left.", "program": "Our DFT code (PAW, 500 eV)", "known_error": "The permittivity was a median of 4% from measurements at room temperature, on 39 crystals, but four of the five measured above 30 came out 18 to 110% too high. The inverse capacitance failed its check, and in trials on about 40 stacks a thicker film, a tighter relaxation or an electrode's finer k-mesh moved it by up to 0.8 m²/F, but for one that then fell into another structure.", "moment_of_the_cell_bohr_magnetons": 83.0, "errors_from_the_lines_bend_and_any_leak_alone": {"permittivity": 0.2, "inverse_capacitance_m2_per_F": 0.05}, "static_permittivity": 24.5, "inverse_interface_capacitance_m2_per_F": -0.2, "added_oxide_thickness_A": -0.1}, "with_frozen_ions": {"method": "r²SCAN+rVV10, on 5×4 k-points with 0.15 eV of Gaussian smearing. A charged sheet over the film draws in 3×10¹² electrons per cm², and the values come from a straight line through the potential's change in the film. The ions are frozen.", "program": "Our DFT code (PAW, 500 eV)", "known_error": "The permittivity was 5% too high on average, against 36 measured crystals. This inverse capacitance wasn't compared with measurements. A k-mesh twice as fine moved it by up to 0.3 m²/F on ten electrodes. VASP repeated it within 0.5 on five of the six stacks that had a value in both codes.", "moment_of_the_cell_bohr_magnetons": 83.0, "errors_from_the_lines_bend_and_any_leak_alone": {"permittivity": 0.01, "inverse_capacitance_m2_per_F": 0.06}, "electronic_permittivity": 5.12, "inverse_interface_capacitance_m2_per_F": -1.0, "added_oxide_thickness_A": -0.4}, "bulk_crystal": {"method": "The dielectric response of the film's bulk crystal in r²SCAN+rVV10, along the film's normal, at 0 K and in a fixed cell", "program": "our DFT code", "known_error": "Against measurements, the electronic value was 5% too high on average (41 crystals). The static one was a median of 5% off (43), but up to 60% too high where a mode is soft, and over three times too high in rutile.", "pressure_at_this_lattice_GPa": -0.3, "static_permittivity": 24.4, "electronic_permittivity": 5.11}, "structure": {"about": "As relaxed above. The first 72 atoms are the film's.", "cell_in_the_plane_A": [[5.085, 0.0], [0.0, 7.31]], "symbols": "O O O Zr Zr O O Zr Zr O O O O O O Zr Zr O O Zr Zr O O O O O O Zr Zr O O Zr Zr O O O O O O Zr Zr O O Zr Zr O O O O O O Zr Zr O O Zr Zr O O O O O O Zr Zr O O Zr Zr O O O Fe Fe Fe Fe Fe Fe Fe Fe Fe Fe Fe Fe Fe Fe Fe Fe Fe Fe Fe Fe Fe Fe Fe Fe Fe Fe Fe Fe Fe Fe", "positions_A": "1.53 6.71 36.18; 3.77 3.79 36.15; 4.17 6.59 35.98; 0.35 0.98 35.75; 5.33 4.91 35.71; 1.18 2.90 35.64; 3.62 1.39 34.84; 2.86 6.72 34.41; 2.89 3.23 34.39; 1.60 5.02 34.08; 1.08 0.59 33.97; 4.16 4.95 33.96; 1.59 2.88 32.59; 3.58 -0.01 32.54; 4.14 2.77 32.44; 0.35 4.59 32.27; 5.39 1.11 32.12; 1.03 6.43 31.68; 3.58 4.91 31.21; 2.87 2.95 30.74; 2.87 6.72 30.61; 1.59 1.27 30.44; 1.03 4.02 30.36; 4.13 1.13 30.33; 1.59 6.40 28.92; 3.56 3.50 28.89; 4.13 6.27 28.79; 0.33 0.80 28.64; 0.32 4.59 28.53; 1.01 2.62 28.01; 3.56 1.11 27.57; 2.86 6.45 27.07; 2.86 2.92 26.94; 1.58 4.77 26.81; 1.02 0.21 26.71; 4.13 4.63 26.68; 1.59 2.60 25.27; 3.56 -0.30 25.23; 4.13 2.46 25.14; 0.32 4.31 25.01; 0.32 0.78 24.88; 1.02 6.12 24.37; 3.56 4.62 23.93; 2.86 2.65 23.42; 2.87 6.42 23.29; 1.59 0.96 23.16; 1.02 3.72 23.06; 4.13 0.83 23.03; 1.58 6.10 21.62; 3.56 3.22 21.59; 4.13 5.96 21.50; 0.32 0.51 21.35; 0.33 4.29 21.23; 1.01 2.31 20.73; 3.54 0.81 20.31; 2.86 6.14 19.79; 2.86 2.63 19.67; 1.59 4.47 19.50; 1.02 -0.09 19.39; 4.14 4.34 19.38; 1.55 2.32 17.97; 3.59 6.69 17.96; 4.12 2.15 17.95; 5.36 4.01 17.66; 0.28 0.48 17.57; 0.96 5.78 16.97; 3.53 4.27 16.66; 2.80 2.31 16.25; 2.83 6.15 16.05; 1.56 0.64 15.93; 0.97 3.31 15.58; 4.06 0.65 15.79; 1.38 0.84 6.00; 0.53 2.05 7.94; 1.35 0.86 9.88; 0.53 2.06 11.93; 1.44 0.72 13.90; 2.23 3.27 6.00; 1.38 4.49 7.94; 2.25 3.25 9.90; 1.40 4.50 11.80; 2.20 3.39 13.79; 3.07 5.71 6.00; 2.23 6.93 7.94; 3.07 5.70 9.89; 2.19 7.00 11.78; 3.07 5.73 13.50; 3.92 0.84 6.00; 3.07 2.05 7.94; 3.90 0.85 9.90; 3.07 2.06 11.90; 3.95 0.78 13.85; 4.77 3.27 6.00; 3.92 4.49 7.94; 4.80 3.25 9.89; 3.97 4.41 11.80; 4.76 3.36 13.95; 0.53 5.71 6.00; 4.77 6.93 7.94; 0.53 5.71 9.87; 4.76 6.93 11.82; 0.55 5.71 13.73"}, "run_times": ["structure search with the learned potential PET-MAD and D3 (102 atoms): 187 s on 16 vCPUs (AMD EPYC).", "r²SCAN+rVV10 relaxation of the stack in our DFT code (102 atoms): 673 s on 32 vCPUs (AMD EPYC).", "r²SCAN+rVV10 gating of the stack with frozen ions in our DFT code (102 atoms): 709 s on 32 vCPUs (AMD EPYC).", "r²SCAN+rVV10 gating of the stack with relaxed ions in our DFT code (102 atoms): 2,685 s on 60 vCPUs (Intel Xeon).", "r²SCAN+rVV10 dielectric response of the bulk crystal in our DFT code (12 atoms): 41 s on 16 vCPUs (AMD EPYC)."]}